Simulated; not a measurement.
{"film": "amorphous In–Ga oxide (In:Ga = 1:2)", "defect": "one H in an oxygen vacancy", "method": "Plane-wave PAW DFT in VASP 6.6.1, with the potentials In_d, Ga_d_GW, Zn, O and H, at 450 eV, in a periodic amorphous cell of about 72 metal atoms, made self-consistent at the one k-point (¼, ¼, ¼). Each run begins with a rough one in PBEsol, which in a charged cell gives a BRMIX warning, as it starts from neutral atoms. Every run is a single point at a structure that r²SCAN relaxed in our DFT code, in a cell that a learned potential had quenched. A defect's structure is a minimum from a search about one site. It needn't be the lowest there, nor its charge the stable one. The cell has one defect for about 100 O, and a uniform background cancels any charge. Its O are matched to the perfect film's by the least movement, which also names any vacant site, and a distance from the defect is from the nearest of that site and its H. r²SCAN and LAK are meta-GGAs, and HSE06 is a screened hybrid. A hyperfine coupling, as ESR or ENDOR sees it, is between the cell's one unpaired electron and a nucleus, with the atoms at rest, scalar relativity and no spin–orbit coupling. It has an isotropic (Fermi contact) part and a dipolar one, and its principal values include both. The core's polarisation is included for O, and left out for the metals. The nuclear g-factors are 5.586 for ¹H, −0.758 for ¹⁷O, 1.231 for ¹¹⁵In, 1.344 for ⁶⁹Ga and 0.350 for ⁶⁷Zn, from PySCF's table. An atom's spin is that within its own sphere, so the atoms' spins add up to less than one, and H's small sphere holds only about 37% of a neutral H atom's. The spread is the share of the atoms over which the spin lies, by the participation ratio of their spins' sizes. The pattern's standard deviation is that in field of all the ESR lines together, resolved splittings included, from the couplings of all the cell's In, Ga and H, taken as those isotopes, over all directions, at a g of 2 and in a much greater field. It isn't one line's width, and where one nucleus gives most of it, ESR may see separate lines. In, Ga and Zn count as bonded to O within 2.65, 2.35 and 2.5 Å, and to H within 2.45, 2.2 and 2.25, and H to O within 1.3.", "film's_making": "The film is modelled by 8 cubic, periodic and stoichiometric cells of 180 atoms, with no surface and no hydrogen of their own. A learned potential cooled each from a melt, at 10 K/ps from 1,900 to 700 K, at no pressure. r²SCAN relaxed the cells to zero pressure, though a cube keeps a shear stress of about 1 GPa, and aged them: it put a vacancy (neutral, and +2) or a proton at each O, or a hydride beside each metal atom, relaxed, undid that and relaxed again, and kept any form that was over 0.04 eV lower with no O–O or metal–metal bond. A wider search can still find lower ones. A sputtered or ALD film isn't made so, and its structure may differ.", "known_errors": "Such a form is almost never the stable one, and many sites have none. Of about 2,100, 99% lay over the mean of the two neighbouring charges in HSE06, and a neutral H atom by 1.7 to 3.2 eV. In eight small radicals in r²SCAN, each element's largest principal values were on average within 3% of those of PySCF with all electrons. In another, whose spin lies in a p orbital of O, r²SCAN's isotropic part there was 50% too large, and HSE06's 4%. At a Zn with spin in its d shell, the core's term that is left out can exceed the isotropic coupling. In six defects' cells in r²SCAN, four k-points moved the largest isotropic coupling by at most 3%, though in three the gap closed, so a larger cell, which wasn't tried, might not hold the electron so. LAK's and HSE06's values are at r²SCAN's structure, and would differ at their own. No second code has repeated a film.", "lab_check": "Against the largest principal values at ten nuclei, of interstitial Zn in ZnSe, H in CaF₂, muonium in MgO and the radicals ZnH, GaO and InO, HSE06's median miss was 5%, with eight within 30%, which passes our bars of 15% and three quarters. r²SCAN's was 5%, and LAK's 6%. But the only Ga and In among them, in GaO and InO, were 46 and 68% too small in HSE06, 30 and 44% in r²SCAN, and 10 and 12% in LAK. We found no measured coupling of a vacancy, or in a film.", "series": "Hyperfine couplings: single H atoms in oxygen vacancies in amorphous In–Ga oxide (In:Ga = 1:2)", "cell": {"name": "cell 8, site 115", "atoms_with_no_defect": "In24 Ga48 O108", "side_Å": 13.18, "film's_density_g/cm³": 5.82}, "charge": "0", "hydrogen_is": "H on metal", "metals_about_the_vacant_site_in_the_perfect_film": "In2Ga", "atoms_within_4_Å_of_the_defect_or_described_below,_by_their_numbers_in_this_cell,_xyz_in_Å": "the vacant site: -0.03 -0.05 0.05; H 179: 0.00 0.00 0.00; Ga 59: 0.55 1.16 0.91; In 3: 0.45 -1.12 -1.84; O 110: -0.70 -1.73 1.99; O 143: -1.51 -0.45 -2.18; In 19: -2.27 1.10 -0.93; O 139: 2.05 1.82 -0.11; O 154: -0.80 2.46 0.99; O 136: 2.36 -1.06 -1.00; O 133: -0.36 -2.77 -0.82; O 150: 1.22 0.98 -2.51; O 172: 1.32 0.92 2.51; Ga 33: 0.15 -3.02 1.08; Ga 64: 3.06 0.63 -1.12; O 83: -1.34 2.58 -2.10; Ga 63: 0.46 2.64 -2.52; O 93: 2.01 -3.10 0.88; O 149: -3.73 0.48 1.34; In 9: -5.46 0.29 2.64; In 12: -2.77 2.31 1.94; In 11: -0.25 4.44 1.75; O 119: -4.62 1.25 -1.23", "electrons": "one more than O²⁻, OH⁻, H⁻ and H₂ need", "spin's_spread": {"r²SCAN": 0.027, "LAK": 0.026, "HSE06": 0.022}, "atom_with_the_most_spin_in_its_sphere": {"r²SCAN": "In 19", "LAK": "In 19", "HSE06": "In 19"}, "nuclei,_which_are_any_H_and_the_atoms_with_the_most_spin_or_contact_density": [{"nucleus": "¹H of atom 179", "neighbours_(and_how_many_O_each_metal_has)": "Ga at 1.58 Å (3 O), In at 2.20 Å (5 O); nearest O at 2.69 and 2.73 Å", "spin_in_s,_p_and_d": {"r²SCAN": "0.008 0.000 0.000", "LAK": "0.008 0.000 0.000", "HSE06": "0.007 0.000 0.000"}, "isotropic_coupling_MHz": {"r²SCAN": 33.1, "LAK": 33.4, "HSE06": 28.8}, "principal_values_MHz": {"r²SCAN": [30.0, 31.4, 37.9], "LAK": [30.2, 31.8, 38.4], "HSE06": [25.4, 26.9, 34.1]}}, {"nucleus": "¹¹⁵In of atom 19", "neighbours": "O at 2.11, 2.14 and 2.37 Å; nearest metal In at 3.15 Å", "from_the_defect_Å": 2.69, "in_the_perfect_film": "O at 2.05, 2.09, 2.18, 2.22, 2.29 and 2.40 Å; nearest metal In at 3.06 Å", "moved_from_there_Å": 2.39, "spin_in_s,_p_and_d": {"r²SCAN": "0.265 0.050 -0.004", "LAK": "0.281 0.055 -0.010", "HSE06": "0.309 0.048 -0.001"}, "isotropic_coupling_MHz": {"r²SCAN": 8751, "LAK": 9283, "HSE06": 9128}, "principal_values_MHz": {"r²SCAN": [8704, 8706, 8841], "LAK": [9225, 9228, 9394], "HSE06": [9079, 9080, 9226]}}, {"nucleus": "¹⁷O of atom 149", "neighbours_(and_how_many_O_each_metal_has)": "In at 2.15 Å (6 O), In at 2.17 Å (6 O), In at 2.18 Å (5 O)", "from_the_defect_Å": 3.96, "in_the_perfect_film": "In at 2.18 Å (5 O), In at 2.28 Å (6 O), In at 2.29 Å (6 O), In at 2.31 Å (5 O)", "moved_from_there_Å": 0.38, "spin_in_s,_p_and_d": {"r²SCAN": "0.012 0.058 0.000", "LAK": "0.012 0.063 0.000", "HSE06": "0.012 0.055 0.000"}, "isotropic_coupling_MHz": {"r²SCAN": -107, "LAK": -111, "HSE06": -109}, "principal_values_MHz": {"r²SCAN": [-96, -96, -130], "LAK": [-100, -101, -134], "HSE06": [-97, -98, -132]}}, {"nucleus": "¹⁷O of atom 119", "neighbours_(and_how_many_O_each_metal_has)": "Ga at 1.89 Å (4 O), Ga at 2.01 Å (5 O), In at 2.16 Å (5 O), In at 2.37 Å (3 O)", "from_the_defect_Å": 4.93, "in_the_perfect_film": "Ga at 1.82 Å (4 O), Ga at 1.92 Å (5 O), In at 2.03 Å (5 O)", "moved_from_there_Å": 0.45, "spin_in_s,_p_and_d": {"r²SCAN": "0.009 0.051 0.000", "LAK": "0.008 0.054 0.000", "HSE06": "0.009 0.052 0.000"}, "isotropic_coupling_MHz": {"r²SCAN": -79, "LAK": -77, "HSE06": -83}, "principal_values_MHz": {"r²SCAN": [-68, -69, -100], "LAK": [-67, -67, -98], "HSE06": [-71, -72, -105]}}, {"nucleus": "¹¹⁵In of atom 9", "neighbours": "O at 2.08, 2.13, 2.17, 2.18, 2.25 and 2.36 Å; nearest metal Ga at 2.98 Å", "from_the_defect_Å": 6.02, "in_the_perfect_film": "O at 2.07, 2.07, 2.20, 2.28, 2.28 and 2.53 Å; nearest metal In at 3.02 Å", "moved_from_there_Å": 0.33, "spin_in_s,_p_and_d": {"r²SCAN": "0.009 0.005 0.002", "LAK": "0.009 0.006 0.002", "HSE06": "0.008 0.005 0.002"}, "isotropic_coupling_MHz": {"r²SCAN": 275, "LAK": 251, "HSE06": 229}, "principal_values_MHz": {"r²SCAN": [268, 269, 289], "LAK": [243, 244, 266], "HSE06": [222, 223, 243]}}, {"nucleus": "¹¹⁵In of atom 11", "neighbours": "O at 2.14, 2.17, 2.18, 2.19, 2.24 and 2.32 Å; nearest metal Ga at 3.10 Å", "from_the_defect_Å": 4.77, "in_the_perfect_film": "O at 2.08, 2.14, 2.15, 2.18, 2.25 and 2.38 Å; nearest metal Ga at 3.06 Å", "moved_from_there_Å": 0.12, "spin_in_s,_p_and_d": {"r²SCAN": "0.003 0.002 0.001", "LAK": "0.003 0.002 0.001", "HSE06": "0.003 0.002 0.001"}, "isotropic_coupling_MHz": {"r²SCAN": 103, "LAK": 91, "HSE06": 92}, "principal_values_MHz": {"r²SCAN": [101, 101, 109], "LAK": [88, 88, 97], "HSE06": [89, 89, 98]}}, {"nucleus": "¹¹⁵In of atom 12", "neighbours": "O at 2.15, 2.15, 2.16, 2.20, 2.21 and 2.63 Å; nearest metal Ga at 3.13 Å", "from_the_defect_Å": 4.08, "in_the_perfect_film": "O at 2.10, 2.13, 2.18, 2.19 and 2.26 Å; nearest metal In at 3.27 Å", "moved_from_there_Å": 0.26, "spin_in_s,_p_and_d": {"r²SCAN": "0.004 0.000 0.001", "LAK": "0.003 -0.001 0.000", "HSE06": "0.004 0.000 0.001"}, "isotropic_coupling_MHz": {"r²SCAN": 137, "LAK": 81, "HSE06": 122}, "principal_values_MHz": {"r²SCAN": [134, 135, 143], "LAK": [77, 79, 87], "HSE06": [118, 119, 128]}}], "ESR_pattern's_standard_deviation_mT": {"whole": {"r²SCAN": 898.6, "LAK": 953.0, "HSE06": 937.1}, "without_the_nucleus_that_adds_most": {"r²SCAN": 35.4, "LAK": 29.6, "HSE06": 29.8}}, "run_times": ["r²SCAN single point with spin, and hyperfine couplings, in VASP (180 atoms): 1,408 s on 16 vCPUs (AMD EPYC).", "LAK single point with spin, and hyperfine couplings, in VASP (180 atoms): 3,398 s on 16 vCPUs (AMD EPYC).", "HSE06 single point with spin, and hyperfine couplings, in VASP (180 atoms): 3,297 s on 32 vCPUs (Intel Xeon)."]}